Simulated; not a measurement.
{"step": "Mo(NH2)Cl3* → MoCl3* + NH2*", "face": "β-Mo₂N(001)", "about": "Part of a network of reactions for the thermal atomic layer deposition of Mo2N on itself. The slab was cut from the crystal at rev-vdW-DF2's lattice (a = 4.244, c = 7.987 Å), and is 10.3 Å thick, with its lowest 67% of atoms held and Mo and N outermost. In rev-vdW-DF2 it had the lowest surface energy of 12 endings with the film's own formula, of 8 low-index faces that aren't polar, each in its smallest cell. In rev-vdW-DF2's tests of this slab with Cl, CO and an adatom, a finer k-mesh than the energies' moved an energy of adsorption by up to 0.03 eV (1.3%), a wider cell (where the site was the same) by 0.01 eV (0.4%), and more held layers by 0.01 eV (0.6%), where the percentages are of those energies' mean size. In rev-vdW-DF2 3.5% of the bulk crystal's phonon modes are imaginary, down to 125i cm⁻¹, so it may distort, though this slab didn't. By that functional's static energies this ending would take up more N wherever the film is stable, so a lone fragment here binds to a face that would probably be partly covered. Vibrations are taken on a rigid slab, so by the reduced mass the stretch of a bond to one of its N, other than H's, can be a quarter or more too low. The film is taken to be this form of the crystal, though it may grow in another, or be amorphous.", "method": "Plane-wave PAW DFT in our DFT code. rev-vdW-DF2 made the structures and vibrations, from starts that learned potentials proposed, and r²SCAN+rVV10, optB88-vdW and RPBE are single points on those structures. optB88-vdW is close kin to rev-vdW-DF2, so their agreement shows little, and RPBE has no dispersion, so it binds large fragments too weakly. A star marks what is adsorbed. Each fragment is alone in its cell on a clean face, where a film that grows is crowded and rough. Energies are electronic, with no zero-point energy unless they say so. The slab is Mo72N36, with its lowest 72 atoms held, in a cell of 1.08 nm² by 25 Å, with a dipole correction. Its k-mesh is 2×2 shifted for structures and 3×3 shifted for energies, which are extrapolated from a Gaussian smearing of 0.2 eV. Each energy had a search for lower electronic states. rev-vdW-DF2's also tested for a magnet, and the other methods have spin only where it found one. Wavenumbers are with the slab held still, so by the reduced mass the stretch of a bond to one of its atoms is too low, by up to about half where that atom is much the lighter. Reactants and products are each at their lowest found, and apart, from runs that aren't among those timed here. Atoms count as bonded within 1.22 times the sum of their covalent radii plus 0.1 Å, and hollows of different stacking aren't told apart.", "search": "The learned potential PET-MAD began 18 scans and 40 guesses with the bonds half made, and refined the lowest, which it also tried at 24 other places. Another learned potential climbed from 32 copies of the lowest tops. DFT tried 3 of the lowest paths, and a lower one may exist. Moves between sites and conformers are taken to be faster than the step. One calculator jumped between all these structures, which is the likely cause of any warning on its trajectory's energy.", "known_errors": ["Against 15 barriers of small molecules on Ru, Rh, Ir and NiAl, derived from measurements (three are those of functionals that match molecular beams, one of them RPBE), the mean absolute error was 0.41 eV (46% of the mean size) in rev-vdW-DF2, 0.50 (55%) in r²SCAN+rVV10, 0.35 (39%) in optB88-vdW and 0.16 (18%) in RPBE. On average rev-vdW-DF2 put the 7 from the gas 0.56 eV (77%) too low, the 5 splittings on the surface 0.29 eV (31%) too low and the 3 recombinations 0.28 eV (22%) too high. In rev-vdW-DF2, 29 differences between them of over 0.2 eV (0.87 on average) were 58% off, and 86% had the right sign. So rev-vdW-DF2 missed our pass mark (0.2 eV and 25%, with differences under 50% off and 85% right in sign). RPBE met it. Trends between faces are barely tested. No measured case had a halogen, a precursor or a large ligand, or was on Mo or a silicide.", "In all 26 whole reactions that were checked against tabulated enthalpies (of metal halides, carbonyls and RuO₄), all four methods put the way from the gaseous precursor to the film too far uphill, by a mean 1.6 to 1.9 eV a molecule (47% to 57% of the mean size). Their spread doesn't show this error, and how it's shared among the steps is unknown.", "A random 162 steps were searched again on PET-MAD alone, about three times as hard and from another seed. In rev-vdW-DF2 its top was over 0.1 eV lower (about 14% of a typical barrier) in 24, and that much higher in 11. Only 10 of the lower ones were converged saddles that lead to the products, and those were at most 0.5 eV lower.", "As a test of the program alone, VASP made r²SCAN+rVV10 single points on the same structures for 1099 steps of smaller fragments without spin. Its barriers differed from our DFT code's by a mean 0.004 eV (0.6% of their mean size), and by at most 0.03."], "outcome": "The top is a saddle that was converged on DFT's forces, with a negative curvature along its mode. DFT relaxations from its two sides gave the structures before and after it. Those could stop at 0.05 eV/Å, so either may be a shelf and no true minimum.", "top_above_the_reactants_eV": {"rev-vdW-DF2": 1.1, "r²SCAN+rVV10": 1.35, "optB88-vdW": 1.04, "RPBE": 1.17, "range": "0.31 eV, 27% of their mean size (0.31 eV without RPBE)"}, "reaction_energy_eV": {"rev-vdW-DF2": 0.68, "r²SCAN+rVV10": 0.92, "optB88-vdW": 0.63, "RPBE": 0.69, "range": "0.29 eV, 40% of their mean size (0.29 eV without RPBE)", "signs": "agree"}, "rates": {"about": "By transition-state theory, at kT/h over the highest in free energy of the top and the two sides, with no tunnelling, diffusion or count of equivalent paths. Where two fragments meet, a constant is per site, and is to be multiplied by both coverages. The adsorbate's atoms vibrate harmonically on a rigid slab, with imaginary modes and those under 50 cm⁻¹ raised to that, which understates the entropy of what is loosely bound.", "°C": [200, 300, 400], "forward": {"rev-vdW-DF2_zero_point_change_to_the_top_eV": -0.04, "rev-vdW-DF2_prefactor_over_the_top_at_300_°C_per_s": "6.4e+12", "log10_rate_constant_per_s": {"rev-vdW-DF2": [1.5, 3.5, 4.9], "r²SCAN+rVV10": [-1.2, 1.3, 3.0], "optB88-vdW": [2.1, 4.0, 5.4], "RPBE": [0.7, 2.8, 4.4], "range": [3.3, 2.7, 2.4], "range_without_RPBE": [3.3, 2.7, 2.4]}}, "backward": {"rev-vdW-DF2_zero_point_change_to_the_top_eV": -0.01, "rev-vdW-DF2_prefactor_over_the_top_at_300_°C_per_s": "2.1e+12", "log10_rate_constant_per_s": {"rev-vdW-DF2": [8.0, 8.7, 9.3], "r²SCAN+rVV10": [7.9, 8.6, 9.2], "optB88-vdW": [8.1, 8.8, 9.4], "RPBE": [7.3, 8.2, 8.8], "range": [0.8, 0.6, 0.6], "range_without_RPBE": [0.2, 0.2, 0.2]}}}, "in_rev-vdW-DF2": {"apart": {"Mo(NH2)Cl3*": "Mo to 4 Mo; Cl to 1 Mo (×3); N to 1 Mo", "MoCl3*": "Mo to 4 Mo; Cl to 1 Mo (×3)", "NH2*": "N to 2 Mo"}, "along_the_path": {"before": {"eV_against_the_top_on_the_structures_mesh": -1.06, "parting_Mo1–N5_Å": 2.08, "bonded": "Mo to 4 Mo; Cl to 1 Mo (×3); N to 1 Mo"}, "top": {"eV_against_the_top_on_the_structures_mesh": 0.0, "parting_Mo1–N5_Å": 2.72, "bonded": "Mo to 4 Mo; Cl to 1 Mo (×3); N to 2 Mo"}, "after": {"eV_against_the_top_on_the_structures_mesh": -0.38, "parting_Mo1–N5_Å": 3.45, "bonded": "Mo to 4 Mo; Cl to 1 Mo (×3); N to 2 Mo"}}, "at_the_top": {"bonds_to_the_slab_Å": {"Mo1–Mo(s)": [2.4, 2.84, 2.96, 3.26], "Cl2–Mo(s)": [2.47], "Cl3–Mo(s)": [2.49], "Cl4–Mo(s)": [2.5], "N5–Mo(s)": [2.23, 2.36]}, "own_bonds_Å": {"Mo1–Cl2": 2.54, "Mo1–Cl3": 2.43, "Mo1–Cl4": 2.42, "N5–H6": 1.02, "N5–H7": 1.03}, "bader_charge_e": -1.37, "bader_charges_e": {"Mo1": 0.85, "Cl2": -0.57, "Cl3": -0.58, "Cl4": -0.59, "N5": -1.19, "H6": 0.35, "H7": 0.36}, "work_function_eV": {"clean": 4.15, "with_it": 4.22}, "d_band_centre_of_the_bonded_atoms_when_clean_eV": -0.31, "largest_move_of_a_slab_atom_Å": 0.36, "wavenumbers_cm-1": "149i 79 88 114 149 163 171 187 198 209 223 234 270 308 400 582 691 768 1472 3326 3434", "structure_Å": "Mo1 0.00 0.00 1.73; Cl2 -1.85 -1.66 2.25; Cl3 -1.78 1.57 2.25; Cl4 1.52 -1.82 2.19; N5 2.37 1.33 1.57; H6 2.36 2.17 2.16; H7 2.67 0.53 2.14; Mo(s) -1.96 -1.74 -0.22; Mo(s) 0.98 1.12 -0.16; Mo(s) -1.89 1.19 -0.21; Mo(s) 0.91 -1.84 -0.23; Mo(s) 3.91 1.29 -0.21"}}, "doubts": ["Some of these results are doubtful; see the notes after them."], "notes_on_the_results": {"doubts": ["Mo(NH2)Cl3* has a moment in r²SCAN+rVV10 that differs from rev-vdW-DF2's by over 2 μB, so that energy may include the slab's own magnetism."]}, "run_times": ["a search for a fragment's poses with the learned potential PET-MAD (115 atoms): 879 s on 16 vCPUs (Intel Xeon).", "a search for a step's saddles with the learned potential PET-MAD (115 atoms): 968 s on 16 vCPUs (AMD EPYC).", "rev-vdW-DF2 search for a saddle and its ends in our DFT code, with the learned potential PET-MAD choosing the steps, 2 runs (115 atoms): 599 to 1,028 s each on 16 vCPUs (AMD EPYC).", "rev-vdW-DF2 relaxation of a slab in our DFT code (108 atoms): 56 s on 16 vCPUs (AMD EPYC).", "rev-vdW-DF2 single point on a slab in our DFT code, with a search for lower electronic states, 3 runs (108 to 115 atoms): 35 to 655 s each on 16 vCPUs (AMD EPYC, Intel Xeon).", "r²SCAN+rVV10 single point on a slab in our DFT code, with a search for lower electronic states, 2 runs (108 to 115 atoms): 237 to 332 s each on 16 vCPUs (AMD EPYC, Intel Xeon).", "optB88-vdW single point on a slab in our DFT code, with a search for lower electronic states, 2 runs (108 to 115 atoms): 93 to 247 s each on 16 vCPUs (AMD EPYC, Intel Xeon).", "RPBE single point on a slab in our DFT code, with a search for lower electronic states, 2 runs (108 to 115 atoms): 56 to 180 s each on 16 vCPUs (AMD EPYC, Intel Xeon).", "searches for saddles and their ends with a learned potential, and not DFT (115 atoms): 34 s on one shared H100.", "rev-vdW-DF2 force constants of an adsorbate by finite differences in our DFT code, 2 runs (115 atoms): 454 to 1,057 s each on 16 vCPUs (AMD EPYC, Intel Xeon)."]}